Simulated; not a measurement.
{"formula": "LaMgCu2Ga2", "space_group": "P-3m1", "property": "optical response and colour of a metal", "method": {"name": "r²SCAN", "program": "dft", "known_error": "In our tests on 21 metals, its reflectance near 633 nm missed the measured one by 4 percentage points in the median, but by 19 to 28 in copper, TiN and AuAl₂, and in an earlier test by 38 in VN."}, "notes": ["The spectrum is that of independent particles, without local fields or spin–orbit coupling. The free electrons' damping isn't calculated, but taken as 0.1 eV. The transitions between bands are smeared by 0.1 eV, and their lifetimes, which would smooth peaks and dips, are left out.", "A reflectance is a flat surface's at normal incidence, and the colour is that of its mirror reflection in daylight. They and ε are means over polarisations. The film is free-standing and has that mean ε, and the sunlight is AM1.5G. The sphere is far smaller than the wavelength, and a value for a range is a mean over photon energy. The dip is the lowest clear local minimum from 390 to 750 nm, and its place is only rough.", "r²SCAN puts the filled d bands of Cu too high, so any transitions from them begin too low, in a true metal by some tenths of an eV. r²SCAN misplaces the f levels of La, so the transitions from or to them are unreliable.", "The lowest plasmon is taken as the first energy at which ε₁ rises through zero with an ε₂ under 2, or under 5 if that zero is sharp. The strongest peak of energy loss can lie far higher. Over 8 eV ε₁ often grazes zero, so the plasmon can be many eV wide, and another zero could have counted. Its energy hasn't been tested against measurement."], "structure": {"cell": {"a": 4.264, "c": 7.179}, "sites": [["La", "1a", 0, 0, 0], ["Mg", "1b", 0, 0, 0.5], ["Cu", "2d", "1/3", "2/3", 0.3266], ["Ga", "2d", "1/3", "2/3", 0.7068]], "relaxed_in": "r²SCAN", "starting_structure": "a calculated one from the Alexandria database"}, "values": {"unscreened_plasma_energy_of_free_electrons_eV": 4.79, "least_unscreened_plasma_energy_over_polarisations_eV": 3.69, "polarisation_of_plasmon_and_onset": "across c", "lowest_plasmon_eV": 13.14, "interband_onset_eV": null, "reflectance_percent": {"450 nm": 50, "550 nm": 47, "633 nm": 49, "650 nm": 51}, "permittivity_at_633_nm": {"ε1": -1.7, "ε2": 13}, "dip_in_reflectance": {"wavelength_nm": 580, "reflectance_percent": 46}, "interband_ε2": {"0.5 eV": 50, "0.75 eV": 50, "1 eV": 31, "1.25 eV": 21, "1.5 eV": 18, "2 eV": 12, "3 eV": 12, "5 eV": 7.8}, "plasmonic_quality_−ε1/ε2_at_633_nm": 0.13, "colour_CIELAB": {"L*": 75, "a*": -1, "b*": -2, "C*": 2}, "sunlight_absorbed_by_an_opaque_piece_percent": 40, "daylight_through_a_10_nm_film_percent": 30, "width_of_hyperbolic_range_eV": 0.0, "absorption_of_a_small_sphere_in_water_um2_per_um3": {"400 to 700 nm": 19, "700 to 1350 nm": 6.0}, "mean_interband_ε2_from_800_to_2500_nm": 33}, "ground_state": {"method": "r²SCAN", "program": "dft", "energy_above_hull_meV_per_atom": 53, "magnetic_order": "none"}, "notes_on_the_results": {"notes": ["The free electrons' plasma energy is 4.79 eV (5.3 across c and 3.7 along c). The plasmon is given for light polarised across c, where the crystal conducts best. That polarisation's ε₁ first rises through zero at 2.03 eV, but with an ε₂ of 11 that is too damped to count as a plasmon. The lowest zero that is sharp, or has little loss, is the plasmon at 13.14 eV.", "Up to 8 eV, the mean ε₂ of the transitions between bands has a local peak of 16 at 2.4 eV. For light polarised across c, the ε₂ of the transitions between bands is already over 1 at 0.3 eV, the lowest energy that is looked at, so no onset is given. A clear window, in which it stays under 1 just above the plasmon, is looked for only where the plasmon lies under 5 eV.", "At 633 nm, depending on the polarisation, it reflects 46% across c and 53% along c, a contrast of 7 points.", "The absorption of a small sphere of it in water has no strong, clear peak between 0.5 and 5 eV, but rises to 65 μm² per μm³ by 5 eV. The sphere's plasmon needs ε₁ near −3.5 and a small ε₂.", "From 3.12 eV to 4.29 eV, ε₁ is negative for one polarisation and positive for another, and that is the widest of several such stretches. But to count as hyperbolic it has to be larger in size than ε₂ in both, and no such range is 0.05 eV wide. Within that stretch it comes nearest at 3.56 eV, where ε is −3.6 + 9.6i across c and 4.0 + 10i along c."]}, "run_times": {"this_property": ["r²SCAN single point with independent-particle optics (6 atoms, 600 k-points, 90 bands, k·p interpolation between the k-points): 60 s on 4 vCPUs (AMD EPYC)."]}}